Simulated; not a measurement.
{"material": "amorphous Zn₅₅Sn₂₁Ga₁₃Al₁₁ oxide", "nominal_atomic_percent": {"Al": 4.72, "Ga": 5.58, "O": 57.08, "Sn": 9.01, "Zn": 23.61}, "how_its_cells_were_made": "The learned potential PET-MAD-S 1.6 cooled 6 melts of about 99 atoms (starting temperature 3100 to 3500 K) at 69 to 230 K/ps, with its pressure corrected to DFT's, to 45% of their starting temperature, and then to 300 K in a few ps. VASP, in r²SCAN+rVV10 without spin, then relaxed each glass's atoms and volume at 0 K. Springs kept the hot anions from pairing. So fast a quench leaves more disorder than a real glass has, and the composition may really crystallise or unmix.", "cell": "Number 2 of 6. One cell's values scatter about the glass's.", "atoms_in_the_cell": {"Al": 4, "Ga": 6, "O": 57, "Sn": 9, "Zn": 24}, "structure": {"method": "A learned potential's quench, last relaxed in r²SCAN+rVV10 by our DFT code.", "cubic_cell_side_angstrom": 10.609, "positions_angstrom": {"Al": [[2.51, 9.17, 8.11], [5.85, 3.01, 5.62], [8.72, 6.61, 2.38], [4.82, 9.32, 10.25]], "Ga": [[4.89, 7.56, 2.56], [0.17, 5.54, 0.25], [0.01, 3.86, 8.62], [1.39, 1.22, 7.02], [6.94, 0.96, 9.07], [0.93, 3.86, 4.7]], "O": [[6.17, 3.24, 1.0], [7.92, 9.22, 4.56], [4.17, 9.7, 8.42], [6.42, 3.58, 4.03], [3.42, 10.32, 0.33], [0.58, 1.06, 0.41], [1.73, 10.28, 3.34], [8.08, 0.62, 7.59], [3.11, 7.8, 2.92], [7.08, 3.33, 6.81], [4.62, 3.95, 6.37], [1.49, 10.54, 8.56], [5.37, 1.33, 5.83], [9.53, 0.13, 2.74], [7.29, 4.83, 9.5], [4.86, 9.61, 4.11], [0.02, 10.52, 6.15], [7.25, 7.45, 9.36], [3.98, 1.78, 2.94], [9.77, 3.26, 5.13], [5.95, 8.85, 6.38], [6.72, 6.25, 7.03], [10.32, 5.95, 2.0], [5.81, 6.82, 3.99], [5.26, 8.98, 1.43], [8.47, 6.45, 4.14], [0.48, 7.84, 3.97], [8.23, 1.9, 10.0], [3.4, 6.07, 7.45], [6.46, 10.02, 9.96], [1.8, 3.01, 6.16], [9.53, 9.56, 9.39], [10.06, 3.93, 10.39], [4.34, 4.59, 9.19], [5.41, 1.89, 8.85], [0.77, 5.52, 5.6], [3.01, 2.75, 0.45], [2.8, 0.43, 6.03], [1.6, 4.7, 8.73], [9.33, 4.55, 7.56], [8.48, 8.23, 1.65], [9.96, 6.63, 9.63], [1.94, 7.86, 9.1], [10.46, 2.1, 7.98], [8.97, 2.91, 2.08], [1.99, 5.82, 0.59], [1.0, 8.3, 1.23], [8.97, 7.66, 6.77], [5.03, 6.01, 1.53], [1.21, 2.44, 3.43], [2.78, 2.07, 8.31], [2.37, 8.49, 6.43], [4.66, 7.52, 9.76], [8.03, 1.38, 5.06], [6.58, 0.57, 2.92], [7.7, 5.45, 1.53], [2.11, 4.84, 3.35]], "Sn": [[1.57, 6.61, 2.58], [8.07, 3.63, 0.45], [8.44, 6.21, 8.3], [3.08, 6.23, 9.5], [6.47, 10.57, 4.94], [8.8, 2.43, 6.72], [7.14, 7.43, 5.37], [2.31, 1.17, 10.1], [3.04, 3.97, 7.5]], "Zn": [[2.64, 3.26, 2.27], [6.26, 6.2, 0.06], [9.28, 9.59, 7.41], [9.83, 0.86, 9.68], [10.57, 9.21, 2.53], [8.0, 8.86, 10.42], [4.35, 0.92, 7.49], [2.52, 9.4, 1.83], [8.37, 3.03, 3.83], [4.7, 10.6, 2.42], [10.02, 6.77, 5.25], [0.3, 8.37, 10.02], [3.99, 9.16, 5.68], [1.32, 9.39, 5.0], [5.74, 7.87, 8.08], [4.78, 3.05, 10.32], [6.14, 5.13, 2.86], [5.8, 2.34, 2.6], [5.98, 4.52, 7.94], [7.79, 9.82, 2.43], [2.62, 1.21, 4.22], [2.06, 6.61, 6.28], [10.53, 1.75, 2.12], [9.51, 0.18, 4.63]]}}, "density": {"method": "The volume that VASP's r²SCAN+rVV10 gave after the learned potential's quench.", "known_error": "It was 4% from the measured density (root mean square) in 45 oxide glasses and dense films.", "g_per_cm3": 5.67}, "thermal_conductivity": {"method": "Calculated by the harmonic theory of Allen and Feldman, in r²SCAN+rVV10 without spin, by our plane-wave PAW DFT code. That relaxed the cell's atoms again at its volume, to 0.003 eV/Å, and found its force constants by perturbation theory, at 500 eV and Γ. They were interpolated to 4×4×4 wavevectors, with the long-ranged forces of the Born charges. A mode's diffusivity sums its couplings to the others by the heat flux, and we gave that sum's delta function a Gaussian's standard deviation of 1 meV, which is four spacings of the lower half of the modes. The modes have Bose–Einstein statistics, and the structure is frozen at every temperature. Anharmonicity, the long free paths of sound waves, any electrons' heat and a film's interfaces are left out.", "known_error": "It usually reads low, and it failed its check on films. For about 55 bulk oxide glasses at room temperature, it gave a median 0.8 of the measured value, and 0.65 to 1.1 for eight in ten. About a quarter of those were measured as diffusivities, which we multiplied by our own heat capacities. For 19 oxide and nitride films the median was 0.8 too, but that range was 0.5 to 1.6, and it predicted the changes between one laboratory's films no better than assuming none. In–Zn and In–Ga–Zn oxides read 0.45 to 0.75, and no oxide of Hf or Zr could be checked. Other temperatures are nearly unchecked, and the cold values can be much lower still, as Si₃N₄'s was at 100 K.", "at_300_k_w_per_m_k": 0.794, "along_x_y_and_z_at_300_k_w_per_m_k": [0.817, 0.795, 0.77], "by_temperature_w_per_m_k": {"100 K": 0.449, "150 K": 0.589, "200 K": 0.684, "250 K": 0.749, "300 K": 0.794, "400 K": 0.849, "500 K": 0.879, "600 K": 0.896}}, "dielectric_response": {"method": "Perturbation theory in r²SCAN+rVV10 by our DFT code, on a shifted 2×2×2 mesh, with the ions' part from the harmonic modes at Γ. One soft mode can dominate that part in a cell.", "known_error": "These weren't themselves checked against measurements. In 356 oxide cells both constants were a median 2% above those of a method in VASP, whose static constant erred by about 25% against measured oxides. That one was 1.6 to 1.8 times too high for five of nine films with much La or Zr, and only 0.4 to 0.6 of the four highest measured constants, those of Nb₂O₅, SrTa₂O₆, LaLuO₃ and a bismuth borate.", "electronic_dielectric_constant": 3.98, "static_dielectric_constant": 14.2, "mean_born_charges_e": {"Al": 2.84, "Ga": 2.94, "O": -2.03, "Sn": 3.99, "Zn": 2.12}}, "notes_on_the_results": {"remarks": ["1 of the 6 melts showed Bragg peaks at first, and ended amorphous only when cooled again, faster."]}, "run_times": ["r²SCAN+rVV10 relaxation, perturbation theory with a field and Allen–Feldman sums in our DFT code (100 atoms): 596 s on 16 vCPUs (AMD EPYC)."]}